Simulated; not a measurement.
{"formula": "KV3O8", "space_group": "P2_1/m", "property": "phonon spectrum", "method": {"name": "harmonic phonons by finite displacements in r²SCAN", "program": "The DFT code for the forces and phonopy 4.13 for the interpolation, with our own scripts for the force constants and sums", "known_error": "In our tests of r²SCAN on insulators without moments, the highest optical frequency at Γ, without any longitudinal shift, was typically 1.3% from the measured one (91 crystals) and the entropy at 298 K 1.2% (62), with nine in ten within about 6 and 4%, but one soft polar mode was 30% too low."}, "notes": ["The force constants are from frozen waves at 8 distinct wavevectors, on a superlattice that is at least 10 Å across.", "The LO–TO splitting is from Born charges and ε∞ found by perturbation theory with r²SCAN.", "The optical frequencies at Γ are without the shift of the longitudinal modes.", "The sums over the modes are given whether or not the crystal survives to each temperature, and leave out anharmonicity and thermal expansion.", "An instability between the calculated wavevectors could be missed, as could a weak one to a uniform strain.", "The Debye temperature is that of a Debye spectrum with the same mean frequency, and can lie far from the usual one, which rests on the sound waves.", "The dispersion's lines are in the reciprocal axes of the conventional cell, and run from Γ up to the wave that doubles the primitive cell. A point with * is interpolated, which is least sure for the lowest branches, and can make a real mode imaginary. At ζ = 0 the longitudinal modes have their shift for that direction.", "Wavevectors q are in the reciprocal axes of the conventional cell.", "The remaining notes are on the crystal's structure and ground state.", "In our tests on thirteen oxides of pentavalent V, the gap in r²SCAN was from 13% narrower than the measured one to 30% wider, and more often wider."], "caution": "Some of these results are doubtful; see the notes after them.", "values": {"has_imaginary_modes": null, "highest_frequency_cm-1": 1074, "optical_frequencies_at_gamma_cm-1": [44, 69, 78, 79, 80, 107, 109, 128, 134, 146, 149, 154, 164, 172, 182, 185, 187, 189, 215, 223, 230, 233, 242, 245, 254, 264, 268, 272, 291, 300, 300, 304, 308, 322, 322, 336, 349, 366, 389, 392, 409, 411, 422, 447, 452, 459, 473, 497, 505, 510, 537, 539, 566, 621, 645, 653, 659, 672, 699, 753, 774, 809, 823, 1010, 1024, 1026, 1026, 1047, 1053], "highest_longitudinal_frequency_at_gamma_cm-1": 1074, "frequencies_at_zone_boundary_cm-1": {"q = (0, 0, 1/2)": [11, 31, 41, 68, 72, 75, 82, 102, 110, 115, 126, 127, 148, 153, 160, 163, 173, 184, 185, 189, 196, 215, 216, 217, 236, 243, 247, 260, 263, 264, 266, 291, 299, 300, 305, 310, 318, 323, 340, 351, 366, 389, 392, 410, 411, 423, 447, 458, 460, 472, 500, 506, 510, 540, 543, 566, 625, 641, 653, 660, 675, 725, 761, 777, 794, 822, 1016, 1024, 1024, 1025, 1061, 1067], "q = (0, 1/2, 0)": [35, 35, 56, 56, 79, 79, 82, 82, 102, 102, 122, 122, 149, 149, 163, 163, 176, 176, 187, 187, 201, 201, 225, 225, 231, 231, 248, 248, 268, 268, 291, 291, 301, 301, 316, 316, 327, 327, 361, 361, 367, 367, 400, 400, 424, 424, 446, 446, 468, 468, 512, 512, 537, 537, 585, 585, 646, 646, 665, 665, 695, 695, 784, 784, 817, 817, 1024, 1024, 1036, 1036, 1046, 1046], "q = (1/2, 0, 1/2)": [39, 70, 72, 75, 79, 89, 99, 114, 123, 125, 127, 129, 135, 137, 155, 168, 169, 188, 189, 198, 203, 208, 211, 228, 236, 237, 237, 245, 261, 265, 273, 280, 282, 282, 297, 301, 306, 320, 355, 355, 361, 369, 394, 408, 434, 440, 445, 455, 471, 481, 500, 516, 521, 530, 548, 580, 601, 622, 635, 665, 677, 780, 783, 792, 818, 826, 1017, 1020, 1024, 1034, 1046, 1053], "q = (1/2, 0, 0)": [40, 63, 69, 70, 73, 86, 94, 99, 107, 112, 125, 127, 137, 149, 163, 168, 179, 188, 193, 198, 204, 204, 220, 236, 236, 244, 245, 248, 262, 264, 275, 276, 280, 282, 293, 299, 307, 309, 356, 358, 361, 368, 400, 404, 436, 440, 442, 454, 472, 481, 499, 515, 522, 529, 548, 580, 597, 625, 632, 665, 677, 774, 797, 798, 820, 832, 1014, 1017, 1026, 1036, 1047, 1050], "q = (1/2, 1/2, 0)": [53, 53, 73, 73, 85, 85, 97, 97, 106, 106, 135, 135, 146, 146, 167, 167, 184, 184, 190, 190, 214, 214, 220, 220, 225, 225, 245, 245, 259, 259, 266, 266, 288, 288, 297, 297, 315, 315, 352, 352, 360, 360, 408, 408, 439, 439, 459, 459, 490, 490, 497, 497, 525, 525, 549, 549, 596, 596, 658, 658, 736, 736, 800, 800, 824, 824, 1016, 1016, 1037, 1037, 1043, 1043], "q = (0, 1/2, 1/2)": [54, 54, 66, 66, 78, 78, 81, 81, 108, 108, 116, 116, 152, 152, 165, 165, 175, 175, 189, 189, 200, 200, 215, 215, 234, 234, 251, 251, 264, 264, 288, 288, 301, 301, 319, 319, 327, 327, 359, 359, 364, 364, 400, 400, 424, 424, 449, 449, 469, 469, 511, 511, 537, 537, 585, 585, 634, 634, 666, 666, 691, 691, 767, 767, 812, 812, 1020, 1020, 1037, 1037, 1053, 1053], "q = (1/2, 1/2, 1/2)": [61, 61, 72, 72, 91, 91, 104, 104, 120, 120, 129, 129, 146, 146, 165, 165, 185, 185, 189, 189, 203, 203, 220, 220, 227, 227, 237, 237, 261, 261, 269, 269, 289, 289, 296, 296, 314, 314, 352, 352, 364, 364, 410, 410, 438, 438, 458, 458, 490, 490, 498, 498, 525, 525, 548, 548, 594, 594, 659, 659, 740, 740, 792, 792, 821, 821, 1020, 1020, 1033, 1033, 1046, 1046]}, "dispersion_cm-1": {"(ζ, 0, 0)": {"ζ = 0": [0, 0, 0, 44, 69, 78, 79, 82, 107, 109, 128, 137, 146, 149, 154, 164, 172, 182, 186, 187, 189, 215, 223, 233, 234, 245, 253, 254, 264, 268, 272, 291, 300, 300, 308, 322, 322, 336, 349, 364, 376, 389, 392, 409, 411, 441, 447, 459, 473, 497, 505, 507, 510, 537, 554, 566, 635, 645, 653, 659, 672, 753, 761, 809, 821, 823, 1010, 1024, 1026, 1041, 1052, 1053], "ζ = 1/4*": [36, 42, 50, 69, 79, 81, 87, 96, 108, 110, 117, 119, 149, 159, 159, 163, 175, 178, 183, 187, 201, 211, 225, 227, 228, 245, 250, 261, 266, 268, 274, 278, 283, 294, 301, 305, 326, 328, 340, 351, 374, 378, 403, 408, 427, 437, 444, 456, 472, 488, 506, 508, 522, 531, 554, 563, 621, 630, 648, 659, 671, 765, 795, 804, 805, 833, 1012, 1020, 1026, 1038, 1051, 1051], "ζ = 1/2": [40, 63, 69, 70, 73, 86, 94, 99, 107, 112, 125, 127, 137, 149, 163, 168, 179, 188, 193, 198, 204, 204, 220, 236, 236, 244, 245, 248, 262, 264, 275, 276, 280, 282, 293, 299, 307, 309, 356, 358, 361, 368, 400, 404, 436, 440, 442, 454, 472, 481, 499, 515, 522, 529, 548, 580, 597, 625, 632, 665, 677, 774, 797, 798, 820, 832, 1014, 1017, 1026, 1036, 1047, 1050]}, "(0, ζ, 0)": {"ζ = 0": [0, 0, 0, 54, 69, 79, 80, 81, 107, 109, 128, 134, 146, 149, 154, 164, 172, 182, 185, 187, 189, 215, 223, 230, 233, 242, 245, 257, 268, 272, 275, 291, 300, 304, 308, 322, 322, 331, 340, 365, 366, 389, 392, 409, 422, 423, 447, 452, 459, 475, 505, 510, 537, 539, 566, 621, 644, 645, 653, 672, 689, 699, 775, 796, 809, 823, 1024, 1026, 1026, 1036, 1047, 1053], "ζ = 1/4*": [15, 34, 38, 54, 73, 78, 79, 81, 111, 111, 115, 132, 147, 150, 156, 162, 173, 182, 186, 188, 193, 210, 223, 228, 233, 237, 242, 257, 267, 271, 282, 291, 301, 305, 307, 320, 324, 334, 344, 364, 364, 384, 393, 407, 423, 423, 447, 448, 464, 473, 508, 512, 537, 538, 571, 607, 645, 647, 658, 670, 691, 698, 776, 793, 812, 821, 1024, 1025, 1030, 1037, 1046, 1051], "ζ = 1/2": [35, 35, 56, 56, 79, 79, 82, 82, 102, 102, 122, 122, 149, 149, 163, 163, 176, 176, 187, 187, 201, 201, 225, 225, 231, 231, 248, 248, 268, 268, 291, 291, 301, 301, 316, 316, 327, 327, 361, 361, 367, 367, 400, 400, 424, 424, 446, 446, 468, 468, 512, 512, 537, 537, 585, 585, 646, 646, 665, 665, 695, 695, 784, 784, 817, 817, 1024, 1024, 1036, 1036, 1046, 1046]}, "(0, 0, ζ)": {"ζ = 0": [0, 0, 0, 44, 69, 78, 79, 83, 107, 109, 128, 146, 149, 149, 154, 172, 178, 182, 185, 187, 189, 215, 223, 232, 233, 243, 245, 254, 264, 268, 272, 291, 300, 300, 305, 308, 322, 322, 336, 349, 366, 389, 392, 409, 411, 423, 447, 459, 459, 473, 497, 505, 510, 537, 548, 566, 627, 645, 653, 659, 672, 724, 753, 780, 809, 823, 1010, 1024, 1026, 1026, 1053, 1074], "ζ = 1/4*": [7, 21, 43, 44, 71, 79, 80, 89, 108, 113, 126, 136, 149, 154, 157, 169, 173, 182, 187, 188, 193, 216, 219, 224, 235, 243, 245, 258, 264, 267, 268, 291, 299, 300, 305, 309, 320, 322, 338, 350, 366, 389, 392, 410, 411, 423, 447, 459, 459, 473, 499, 505, 510, 538, 546, 566, 626, 643, 653, 659, 673, 724, 756, 778, 802, 822, 1013, 1024, 1025, 1026, 1056, 1072], "ζ = 1/2": [11, 31, 41, 68, 72, 75, 82, 102, 110, 115, 126, 127, 148, 153, 160, 163, 173, 184, 185, 189, 196, 215, 216, 217, 236, 243, 247, 260, 263, 264, 266, 291, 299, 300, 305, 310, 318, 323, 340, 351, 366, 389, 392, 410, 411, 423, 447, 458, 460, 472, 500, 506, 510, 540, 543, 566, 625, 641, 653, 660, 675, 725, 761, 777, 794, 822, 1016, 1024, 1024, 1025, 1061, 1067]}}, "density_of_states": {"bin_width_cm-1": 100, "percent_of_modes": [11, 18, 19, 11, 11, 9, 6, 4, 3, 0, 8]}, "mean_frequency_cm-1": 399, "mean_frequency_by_element_cm-1": {"K": 94, "V": 365, "O": 449}, "debye_temperature_of_the_mean_frequency_K": 765, "widest_gap_cm-1": 175, "branch_groups": [{"branches": 66, "range_cm-1": [0, 835], "kinetic_energy_percent": {"O": 66, "V": 25}}, {"branches": 6, "range_cm-1": [1010, 1074], "kinetic_energy_percent": {"O": 75, "V": 25}}], "zero_point_energy_meV_per_atom": 74.1, "vibrational_free_energy_meV_per_atom": {"50 K": 74, "100 K": 72, "200 K": 62, "298 K": 45, "600 K": -42, "1000 K": -210}, "vibrational_entropy_J_per_K_mol_atoms": {"50 K": 1.8, "100 K": 5.6, "200 K": 13.4, "298 K": 19.9, "600 K": 34.3, "1000 K": 46.2}, "isochoric_heat_capacity_J_per_K_mol_atoms": {"50 K": 3.3, "100 K": 8.0, "200 K": 14.5, "298 K": 18.2, "600 K": 22.5, "1000 K": 24.0}, "isochoric_specific_heat_at_298_K_J_per_g_K": 0.681, "mean_on_site_force_constant_N_per_m": {"K": 25, "V": 623, "O": 260}, "rms_displacement_along_one_axis_at_298_K_Å": null, "rms_displacement_along_one_axis_at_0_K_Å": null, "rms_displacement_by_axis_at_298_K_Å": null}, "structure": {"cell": {"a": 5.001, "b": 8.396, "c": 7.702, "beta": 98.37}, "sites": [["K", "2e", 0.0387, 0.25, 0.4395], ["V", "2e", 0.0735, 0.25, 0.9268], ["V", "4f", 0.4463, 0.5543, 0.1879], ["O", "2e", 0.4068, 0.25, 0.739], ["O", "2e", 0.8901, 0.25, 0.0789], ["O", "4f", 0.1226, 0.6003, 0.2319], ["O", "4f", 0.3179, 0.0877, 0.9942], ["O", "4f", 0.4205, 0.5652, 0.6638]], "relaxed_in": "r²SCAN", "starting_structure": "a calculated one from the Materials Project"}, "ground_state": {"method": "r²SCAN", "program": "dft", "energy_above_hull_meV_per_atom": 0, "magnetic_order": "none"}, "notes_on_the_results": {"notes": ["The mode of 11 cm⁻¹ at q = (0, 0, 1/2) is within the calculation's noise of zero, and so might be imaginary.", "The zone's boundary is listed only where a wave doubles the cell. The softest mode there has 52% of its kinetic energy on V and 45% on O, and moves the atoms mostly along b.", "A mode at Γ or on the zone's boundary is too soft, beside the calculation's noise, to be sure of its frequency or that it's real, so the displacements are unsettled and may be far off, and the sums at 50 to 200 K are less sure than the rest."]}, "run_times": {"this_property": ["r²SCAN single point, 178 runs: from 18 s (24 atoms, 96 k-points) to 2.0 min (48 atoms, 48 k-points) on 16 vCPUs, summing to 2.4 h.", "r²SCAN DFPT permittivity and Born charges with their ground state (24 atoms, 48 k-points, further k-points of its own for the field's response): 24 s on 16 vCPUs (Intel Xeon).", "phonopy, phonon spectrum and thermal properties from given force constants (24 atoms): 6 s on 4 vCPUs (AMD EPYC).", "phonopy, phonon density of states from given force constants (24 atoms): 3 s on 4 vCPUs (AMD EPYC).", "phonopy, phonon dispersion from given force constants (24 atoms): 1 s on 4 vCPUs (AMD EPYC).", "Together these used 39 vCPU-hours."]}}